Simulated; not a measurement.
{"material": "amorphous SiO₂/largely crystalline HfO₂ with an oxide layer of 50% Be and 50% La, at 3.6×10¹⁴ cations/cm²", "family": "thinner and thicker dipole layers between amorphous silica and largely crystalline hafnia", "design": {"dopant": "La", "codopant": "Be", "share": 50, "cations": 4}, "added_cations_1e14_per_cm2": {"Be": 1.81, "La": 1.81}, "method": "Learned potentials made this structure. NEP89 quenched the two films, and PET-MAD relaxed them, and then, with every mass set to 25 u, melted the middle of the stack at 5000 K, held it at 3200 K for 4.5 ps, cooled it to 1400 K in 9 ps and then to 100 K, and relaxed it. r²SCAN at 500 eV (PAW, Γ point, dipole correction) then relaxed it for up to 12 steps, towards 0.12 eV/Å. Atoms tagged 0 stayed where the potentials put them, and those tagged 2 moved as one body. The undoped stacks' and crystalline oxides' values were calculated beforehand in the DFT code, with the same PAW files. A threshold shift is the vacuum step of a blank, which is the same stack with a layer of HfO₂, less this stack's. The blank's layer has as many cations as this one. What HSE06 adds to the blank is taken from a blank with eight. No cell was tested for whether bonds still join the silica to the hafnia.", "check_against_measurements": "At this dose the method failed its check. With La, Al and Y, mean shifts from the blank were 0.165 V off, where predicting no shift gives 0.166, though the three came out in the measured order. From the stack with no layer, which wasn't the check's zero, they were 0.05 V off. The measured values were interpolated or scaled from other doses, and the other elements and quantities are unchecked at this one. No measured shift was compared for Be. Measured with La alone, in other stacks: −55 mV for each 10¹⁴/cm² (Suarez-Segovia et al., IEEE Electron Device Letters), and −0.35 V from a cap of unknown dose (Sato et al., VLSI Symposium 2008).", "limits": "There is no silicon channel, gate metal or fixed charge, and the layer was put at the interface by hand. The potentials have no explicit long-range electrostatics. PET-MAD's energies favour large dipoles more than r²SCAN's do, so it probably exaggerates differences between layers. The slab's free faces can set its gap. The melt's height is fixed by an assumed volume for each oxide, which the added thickness mostly repeats.", "note": "This is one small glass. Its step scatters from glass to glass by 0.6 to 1.2 V, depending on the layer, so only the mean of many is a prediction. A state's shares are as the DFT code divides it among the atoms, and another division would give other shares.", "zero_of_the_shifts": "The blank only adds HfO₂ to HfO₂, which should shift nothing, yet its vacuum step lies 0.21 ± 0.05 V from that of the stack with no layer, for an unknown cause. So the zero of these shifts is unsure by about that much, and those from the blank were mostly more negative than the measured ones.", "threshold_shift_of_all_cells_V": {"mean": -0.301, "standard_error": 0.077, "cells": 127, "mean_from_the_stack_with_no_layer": -0.089}, "r2SCAN": {"vacuum_step_hafnia_less_silica_eV": -2.4, "slab_gap_eV": 2.937, "highest_filled_state_shares": {"O": 0.95, "Si": 0.05, "Hf": 0.0, "Be": 0.0, "La": 0.0}, "lowest_empty_state_shares": {"O": 0.44, "Si": 0.0, "Hf": 0.55, "Be": 0.0, "La": 0.01}, "threshold_shift_V": 0.937, "largest_force_left_eV_per_angstrom": 0.04, "dopants": {"Be": {"effective_coordination_number": 3.95, "oxygen_bond_angstrom": 1.665, "share_of_its_oxygens_on_Si": 0.25, "share_of_its_oxygens_on_Hf": 0.88}, "La": {"effective_coordination_number": 6.47, "oxygen_bond_angstrom": 2.469, "share_of_its_oxygens_on_Si": 0.5, "share_of_its_oxygens_on_Hf": 0.79}}, "Si_O_Si_bridges": 43, "oxygens_on_one_Si": 11, "O_O_bonds": 0}, "structure_from_the_learned_potentials": {"cell_angstrom": [10.5, 10.5, 27.0], "elements": "O Si O Si O O Si Si O Si O Si O O O O Si O O O O Si Si O O O Si O O O O O Si O O O O Si O O O O Si O O Si Si Si O O O Si O O Si O O O O O O Si Si O O O O O Si Si Si Si O O O O O Hf O Hf O Hf O O O O Hf O O O Hf O O O Hf Hf O O O O O Hf O O O Hf O O O O O Hf Hf Hf Hf Hf Hf O O Hf O O O O Hf Hf O Hf O O Hf O Hf O O O O Hf Hf Hf O O O O O O Be O Be O La O La", "tags": "110001111000001110101000011001101010100010010100000011001001111111111100121211121111221212211211111221221222122112122122212212122222111122121211111111111", "positions_angstrom": [[3.334, 8.835, 13.27], [7.094, 4.101, 10.671], [5.775, 4.204, 5.447], [0.482, 7.724, 6.09], [7.397, 4.171, 7.457], [3.042, 3.645, 9.766], [5.27, 0.194, 10.725], [4.132, 10.299, 13.522], [4.545, 1.762, 10.791], [7.151, 4.893, 6.01], [1.87, 5.605, 8.325], [2.647, 4.184, 8.336], [4.549, 8.046, 6.348], [10.038, 4.964, 7.321], [7.029, 2.877, 9.586], [8.594, 4.603, 10.98], [5.82, 6.898, 9.93], [0.224, 9.252, 5.546], [7.355, 7.718, 9.649], [6.677, 8.81, 7.461], [5.297, 0.007, 12.392], [1.114, 0.074, 5.998], [10.056, 5.0, 5.69], [2.691, 8.866, 8.251], [0.391, 0.531, 7.366], [0.27, 3.387, 10.256], [3.012, 2.371, 10.718], [0.072, 7.45, 7.666], [1.223, 1.496, 5.217], [10.396, 5.966, 9.905], [0.828, 9.711, 12.984], [8.544, 4.627, 5.186], [3.213, 8.548, 9.772], [0.797, 4.043, 5.21], [1.841, 1.308, 10.384], [3.434, 2.932, 5.501], [6.604, 10.303, 9.83], [5.918, 7.465, 6.979], [4.088, 4.281, 7.6], [10.306, 6.548, 5.208], [4.727, 0.044, 15.028], [8.363, 1.619, 7.551], [0.286, 5.98, 8.346], [6.774, 3.611, 12.25], [2.669, 10.062, 6.052], [7.466, 4.533, 13.518], [9.507, 0.617, 8.174], [7.537, 9.067, 8.806], [5.611, 6.534, 8.271], [2.092, 7.518, 6.038], [8.942, 9.605, 8.278], [4.738, 3.371, 6.404], [10.44, 1.666, 12.238], [9.793, 1.046, 9.704], [7.131, 2.637, 7.941], [1.788, 3.089, 7.463], [0.407, 4.916, 12.391], [5.706, 2.26, 7.174], [6.842, 6.506, 6.042], [2.49, 4.889, 14.037], [4.143, 7.275, 9.959], [0.3, 1.812, 10.673], [5.976, 7.06, 12.999], [5.889, 7.639, 11.537], [6.093, 5.315, 10.406], [4.023, 9.885, 10.16], [7.256, 6.09, 13.171], [1.984, 8.469, 10.874], [1.808, 8.584, 12.471], [10.187, 4.732, 10.936], [1.808, 2.898, 5.826], [3.081, 8.616, 6.686], [8.966, 4.496, 14.026], [2.163, 8.784, 21.81], [0.165, 0.233, 15.682], [5.664, 8.782, 21.806], [7.625, 10.092, 15.994], [0.55, 6.406, 17.669], [5.626, 5.277, 18.194], [3.914, 2.385, 21.372], [2.196, 5.119, 18.027], [0.367, 1.208, 17.653], [9.228, 10.372, 18.058], [9.528, 7.667, 14.738], [3.916, 3.854, 19.981], [7.416, 3.853, 19.99], [5.657, 4.176, 16.488], [2.172, 6.341, 21.755], [6.081, 8.162, 14.216], [0.413, 3.857, 19.994], [7.413, 2.38, 21.377], [1.492, 7.187, 13.239], [6.051, 7.626, 17.348], [9.163, 6.34, 21.762], [3.766, 6.828, 17.705], [9.374, 9.16, 16.052], [2.96, 0.926, 13.493], [9.294, 5.172, 18.27], [10.454, 4.802, 16.172], [2.167, 3.533, 21.802], [7.418, 1.128, 19.791], [3.172, 6.868, 14.497], [3.922, 6.382, 19.796], [0.406, 1.131, 19.796], [1.18, 2.963, 14.422], [5.666, 4.971, 20.278], [0.411, 9.103, 19.996], [7.417, 6.381, 19.8], [1.709, 2.532, 17.109], [3.912, 9.102, 19.99], [9.162, 3.532, 21.81], [10.416, 5.942, 14.305], [2.096, 4.177, 15.995], [3.915, 7.633, 21.383], [0.95, 1.055, 13.823], [0.413, 7.636, 21.39], [9.164, 4.972, 20.286], [1.975, 0.069, 18.13], [5.665, 1.088, 21.742], [7.414, 7.633, 21.386], [3.913, 1.127, 19.79], [2.041, 7.684, 18.042], [7.416, 9.1, 19.992], [5.665, 6.338, 21.756], [5.762, 9.03, 15.947], [0.412, 2.384, 21.38], [3.876, 8.13, 16.031], [5.665, 10.216, 20.273], [0.416, 6.383, 19.804], [9.162, 8.784, 21.814], [2.162, 10.22, 20.279], [5.661, 3.53, 21.803], [7.584, 6.409, 17.78], [3.958, 3.087, 15.739], [5.771, 10.355, 17.928], [9.266, 7.649, 17.408], [2.162, 1.092, 21.747], [9.162, 10.22, 20.28], [7.499, 1.07, 17.649], [2.167, 4.973, 20.28], [2.566, 3.129, 12.098], [9.16, 1.089, 21.753], [9.067, 2.469, 17.319], [3.953, 5.551, 16.112], [6.355, 3.975, 14.594], [4.668, 6.113, 13.368], [9.118, 4.114, 16.968], [7.627, 4.881, 16.546], [1.558, 3.934, 13.075], [1.476, 6.506, 15.722], [4.439, 3.399, 13.377], [6.072, 2.444, 17.326], [3.813, 1.198, 17.294]]}, "structure_after_r2SCAN": {"cell_angstrom": [10.5, 10.5, 27.0], "elements": "O Si O Si O O Si Si O Si O Si O O O O Si O O O O Si Si O O O Si O O O O O Si O O O O Si O O O O Si O O Si Si Si O O O Si O O Si O O O O O O Si Si O O O O O Si Si Si Si O O O O O Hf O Hf O Hf O O O O Hf O O O Hf O O O Hf Hf O O O O O Hf O O O Hf O O O O O Hf Hf Hf Hf Hf Hf O O Hf O O O O Hf Hf O Hf O O Hf O Hf O O O O Hf Hf Hf O O O O O O Be O Be O La O La", "tags": "110001111000001110101000011001101010100010010100000011001001111111111100121211121111221212211211111221221222122112122122212212122222111122121211111111111", "positions_angstrom": [[3.509, 8.582, 13.198], [7.198, 4.018, 10.608], [5.775, 4.204, 5.447], [0.482, 7.724, 6.09], [7.397, 4.171, 7.457], [3.092, 3.602, 9.75], [5.335, 0.097, 10.69], [4.278, 10.041, 13.489], [4.634, 1.656, 10.7], [7.151, 4.893, 6.01], [1.87, 5.605, 8.325], [2.647, 4.184, 8.336], [4.549, 8.046, 6.348], [10.038, 4.964, 7.321], [7.053, 2.79, 9.564], [8.718, 4.429, 10.935], [5.901, 6.842, 9.909], [0.224, 9.252, 5.546], [7.409, 7.682, 9.602], [6.677, 8.81, 7.461], [5.403, -0.09, 12.355], [1.114, 0.074, 5.998], [10.056, 5.0, 5.69], [2.691, 8.866, 8.251], [0.391, 0.531, 7.366], [0.397, 3.273, 10.17], [3.093, 2.239, 10.574], [0.072, 7.45, 7.666], [1.223, 1.496, 5.217], [10.436, 5.896, 9.916], [0.962, 9.422, 13.005], [8.544, 4.627, 5.186], [3.261, 8.456, 9.742], [0.797, 4.043, 5.21], [1.931, 1.192, 10.168], [3.434, 2.932, 5.501], [6.667, 10.248, 9.805], [5.918, 7.465, 6.979], [4.088, 4.281, 7.6], [10.306, 6.548, 5.208], [4.916, -0.33, 14.985], [8.363, 1.619, 7.551], [0.286, 5.98, 8.346], [6.889, 3.427, 12.142], [2.669, 10.062, 6.052], [7.638, 4.29, 13.407], [9.507, 0.617, 8.174], [7.537, 9.067, 8.806], [5.611, 6.534, 8.271], [2.092, 7.518, 6.038], [8.942, 9.605, 8.278], [4.738, 3.371, 6.404], [10.638, 1.45, 12.148], [9.786, 1.004, 9.707], [7.131, 2.637, 7.941], [1.788, 3.089, 7.463], [0.574, 4.687, 12.316], [5.706, 2.26, 7.174], [6.842, 6.506, 6.042], [2.716, 4.568, 13.917], [4.21, 7.205, 9.998], [0.417, 1.693, 10.582], [6.177, 6.814, 12.923], [6.029, 7.51, 11.522], [6.225, 5.245, 10.344], [4.088, 9.778, 10.162], [7.468, 5.85, 13.054], [2.044, 8.327, 10.843], [1.959, 8.327, 12.447], [10.306, 4.594, 10.873], [1.808, 2.898, 5.826], [3.081, 8.616, 6.686], [9.129, 4.183, 13.921], [2.443, 8.288, 21.67], [0.37, -0.116, 15.588], [5.944, 8.286, 21.666], [7.873, 9.702, 15.887], [0.808, 5.986, 17.551], [5.885, 4.816, 18.066], [4.194, 1.888, 21.232], [2.458, 4.663, 17.895], [0.637, 0.779, 17.526], [9.499, 9.918, 17.934], [9.732, 7.302, 14.636], [4.196, 3.358, 19.841], [7.696, 3.356, 19.85], [5.889, 3.746, 16.354], [2.452, 5.845, 21.614], [6.322, 7.872, 14.156], [0.693, 3.361, 19.853], [7.693, 1.884, 21.236], [1.704, 6.903, 13.181], [6.32, 7.17, 17.218], [9.443, 5.844, 21.621], [4.047, 6.387, 17.591], [9.619, 8.777, 15.947], [3.097, 0.653, 13.51], [9.56, 4.711, 18.147], [10.689, 4.412, 16.058], [2.447, 3.036, 21.662], [7.698, 0.631, 19.65], [3.385, 6.544, 14.403], [4.202, 5.886, 19.656], [0.686, 0.635, 19.655], [1.326, 2.7, 14.314], [5.946, 4.475, 20.138], [0.691, 8.606, 19.856], [7.697, 5.884, 19.659], [1.955, 2.101, 16.948], [4.192, 8.606, 19.849], [9.442, 3.035, 21.67], [10.623, 5.591, 14.222], [2.341, 3.786, 15.867], [4.195, 7.137, 21.243], [1.09, 0.785, 13.741], [0.693, 7.139, 21.25], [9.444, 4.476, 20.146], [2.241, -0.37, 17.984], [5.945, 0.592, 21.602], [7.694, 7.136, 21.246], [4.193, 0.631, 19.65], [2.323, 7.225, 17.961], [7.696, 8.603, 19.852], [5.945, 5.842, 21.616], [5.985, 8.656, 15.904], [0.692, 1.888, 21.24], [4.113, 7.746, 15.96], [5.945, 9.72, 20.133], [0.696, 5.887, 19.664], [9.442, 8.287, 21.674], [2.442, 9.723, 20.139], [5.941, 3.034, 21.663], [7.862, 5.958, 17.64], [4.188, 2.696, 15.601], [6.033, 9.902, 17.817], [9.524, 7.203, 17.279], [2.442, 0.596, 21.607], [9.442, 9.724, 20.14], [7.767, 0.643, 17.516], [2.447, 4.477, 20.14], [2.669, 2.826, 12.028], [9.44, 0.593, 21.613], [9.324, 2.035, 17.208], [4.2, 5.163, 15.976], [6.519, 3.724, 14.462], [4.885, 5.844, 13.263], [9.375, 3.684, 16.842], [7.885, 4.41, 16.438], [1.722, 3.65, 12.991], [1.706, 6.136, 15.63], [4.619, 3.094, 13.21], [6.338, 1.99, 17.144], [4.061, 0.794, 17.156]]}, "run_times": ["melt and quench of 2 cells with the learned potential PET-MAD, 64 runs (153 atoms): 1,815 to 4,744 s each on 4 vCPUs (AMD EPYC, Intel Xeon).", "r²SCAN relaxation, 127 runs (153 atoms): 96 to 649 s each on 16 vCPUs (AMD EPYC, Intel Xeon).", "HSE06 single point, 4 runs (153 atoms): 370 to 755 s each on 16 vCPUs (AMD EPYC, Intel Xeon)."]}